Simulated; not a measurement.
{"property": "binding energies and charge levels of a defect pair", "host": "zinc-blende InP", "formula": "InP", "space_group": "F-43m", "defect": "Sn on a site of In next to a vacancy of P", "symbol": "Sn_In–v_P", "method": "The defects' values and the gaps are calculated by DFT, and not measured. The main ones are the hybrid HSE06's, with r²SCAN's beside them where those were obtained. The program is the DFT code, a plane-wave PAW code, at 420 eV, with one mean-value k-point in each supercell. In every functional the cell is held at r²SCAN's lattice, and the host's sites and the distances between them are r²SCAN's. At each charge r²SCAN relaxed many starts in the small cell (sites, bonds made or broken, spins and random moves), and the best of those in the main cell. HSE06 then relaxed the best few at the charges that might be stable, with further starts where a carrier might settle on one atom. In the main cell the lowest states' energies add r²SCAN's change from that k-point to a 2×2×2 mesh. Charged cells have Kumagai and Oba's correction (Phys. Rev. B 89, 195205), by our own code, with the static permittivity. Band edges are the perfect crystal's in the same functional, a hybrid's from a coarse mesh plus r²SCAN's change to a fine one, and they aren't shifted to the measured gap. As a check of the size, r²SCAN's lowest structures were relaxed again in the large cell. There is no spin–orbit coupling, dispersion term or vibrational energy. Each run's spin is collinear and fixed. Open shells with no net spin were tried only on dangling bonds in a covalent crystal, or where some moments had turned over by themselves. Holes on separate anions were mostly tried only with parallel spins, so their net spin is undecided.", "known_error": "Against 60 measured levels of pairs, most of them in Si and none a deep one in an oxide, this method's HSE06 missed by 0.09 eV on average and by at most 0.42, so close levels or spins may be in the wrong order, and 14 of the 60 came out metastable or at or beyond a band's edge. Against 18 measured binding energies HSE06 missed by 0.21 eV on average and by at most 0.74, nearly always binding too strongly. Other functionals' values weren't checked against measurements. Levels in wide-gap oxides and nitrides are probably less sure, since they move with the share of exact exchange. The large cell moved about 95% of r²SCAN's levels and bindings by 0.09 eV or less, though it tends to move a layered host's further. Searching 61 defects again, with three times the random moves, found a lower state in HSE06 for 5 of them, by 0.2 to 0.5 eV, and at 7 of 183 stable charges.", "definitions": "The two parts are nearest neighbours of their kinds of site, and an interstitial lies beside its partner or on an atom beside it. A binding energy is the separate parts' energy less the pair's, so it's positive where they attract. At a fixed charge the parts share it in the cheapest way that their counted states allow, which may leave a hole (h⁺) or an electron (e⁻) to the crystal. At a given Fermi level each has its own stable charge, and electrons come and go at that level. A neutral defect is the lowest of its neutral state and its charged ones with their carriers given to the crystal, at the band's edge or self-trapped. Each charge has the lowest sites, shape and spin that were found for it, so a level may join states on unlike sites. Levels are thermodynamic. Stable charges, structures and unlabelled values are HSE06's. A level at or just beyond an edge is of a localised state, and may lie inside the real gap, above all where HSE06's is too narrow. Another functional's values are for the same charges, from its own valence band, and may lie outside its own gap. They're left out where no such state was obtained in it, or its lowest isn't counted. A state isn't counted if a carrier has over 30% of its weight spread on the far half of the atoms, so shallow, hydrogen-like levels are missing, and such a donor or acceptor shows as charged across the gap. Nor is one in which the host breaks down at an extreme charge, by joining its anions with more holes than the parts bring or by further atoms leaving their sites, though most that have a milder charge's shape do count, as do most pairs with v_O at +2. Such states weren't searched in full. A state's energy is its cell's less the perfect cell's, with its electrons exchanged at the valence band's top and no reservoir for its atoms. Its nearest atoms are in Å from its middle. An atom's moment is the spin in its share of the cell, which can be a neighbour's dangling bond's. A small v is a vacancy.", "notes_with_values_in_HSE06_unless_they_name_another_method": [], "band_gap_eV": {"HSE06": 1.35, "r2SCAN": 1.03}, "binding_energies": {"at_fixed_charge": [{"reaction": "Sn_In(+1) + v_P(+1) → Sn_In–v_P(+2)", "binding_eV": {"HSE06": 0.2, "r2SCAN": 0.16, "r2SCAN_in_the_large_cell": 0.15}}, {"reaction": "Sn_In(+1) + v_P(-1) → Sn_In–v_P(0)", "binding_eV": {"HSE06": 0.76, "r2SCAN": 0.71, "r2SCAN_in_the_large_cell": 0.71}}], "by_fermi_level_in_HSE06": [{"fermi_level": "the valence band's top", "reaction": "Sn_In(+1) + v_P(+3) + 2 e⁻ → Sn_In–v_P(+2)", "binding_eV": {"HSE06": -0.37}}, {"fermi_level": "mid-gap", "reaction": "Sn_In(+1) + v_P(+1) → Sn_In–v_P(+2)", "binding_eV": {"HSE06": 0.2}}, {"fermi_level": "the conduction band's bottom", "reaction": "Sn_In(+1) + v_P(-1) → Sn_In–v_P(0)", "binding_eV": {"HSE06": 0.76}}], "between_neutral_defects_in_HSE06": {"binding_eV": {"HSE06": 1.16}, "with_their_carriers_in_the_crystal": ["Sn_In(+1)"]}}, "stable_charges_in_HSE06": [2, 0], "charge_transition_levels": [{"transition": "(+2/0)", "above_valence_band_eV": {"HSE06": 0.8, "r2SCAN": 0.5, "r2SCAN_in_the_large_cell": 0.48}, "below_conduction_band_in_HSE06_eV": 0.55}], "levels_of_metastable_charges_between": [{"transition": "(+2/+1)", "above_valence_band_eV": {"HSE06": 0.95, "r2SCAN": 0.6}, "below_conduction_band_in_HSE06_eV": 0.4}, {"transition": "(+1/0)", "above_valence_band_eV": {"HSE06": 0.65, "r2SCAN": 0.4}, "below_conduction_band_in_HSE06_eV": 0.7}], "levels_at_or_just_beyond_an_edge_in_HSE06": [{"transition": "(0/-1)", "above_valence_band_eV": {"HSE06": 1.39, "r2SCAN": 1.07, "r2SCAN_in_the_large_cell": 1.07}, "below_conduction_band_in_HSE06_eV": -0.03}], "parts_alone": {"Sn_In": {"stable_charges_in_HSE06": [1], "charge_transition_levels": []}, "v_P": {"stable_charges_in_HSE06": [3, 1, -1], "charge_transition_levels": [{"transition": "(+3/+1)", "above_valence_band_eV": {"HSE06": 0.29, "r2SCAN": -0.04, "r2SCAN_in_the_large_cell": -0.04}, "below_conduction_band_in_HSE06_eV": 1.06}, {"transition": "(+1/-1)", "above_valence_band_eV": {"HSE06": 1.08, "r2SCAN": 0.77, "r2SCAN_in_the_large_cell": 0.77}, "below_conduction_band_in_HSE06_eV": 0.27}], "levels_of_metastable_charges_between": [{"transition": "(+3/+2)", "above_valence_band_eV": {"HSE06": 0.46, "r2SCAN": 0.11, "r2SCAN_in_the_large_cell": 0.12}, "below_conduction_band_in_HSE06_eV": 0.89}, {"transition": "(+2/+1)", "above_valence_band_eV": {"HSE06": 0.11, "r2SCAN": -0.2, "r2SCAN_in_the_large_cell": -0.2}, "below_conduction_band_in_HSE06_eV": 1.24}, {"transition": "(+1/0)", "above_valence_band_eV": {"HSE06": 1.22, "r2SCAN": 0.86, "r2SCAN_in_the_large_cell": 0.85}, "below_conduction_band_in_HSE06_eV": 0.13}, {"transition": "(0/-1)", "above_valence_band_eV": {"HSE06": 0.95, "r2SCAN": 0.69, "r2SCAN_in_the_large_cell": 0.68}, "below_conduction_band_in_HSE06_eV": 0.4}]}}, "states": [{"method": "HSE06, with r²SCAN's change to the finer mesh in its energy", "charge": 4, "stable_for_fermi_levels_eV": null, "net_spin_μB": 0, "structure": "One Sn lies 0.61 Å from a 4-fold site of In, with 3 P at 2.46 Å. A 4-fold site of P is empty, 3.17 Å from the Sn.", "energy_eV": {"HSE06": 331.879}, "of_which_Kumagai_Oba_correction_eV": 1.25}, {"method": "HSE06, with r²SCAN's change to the finer mesh in its energy", "charge": 2, "stable_for_fermi_levels_eV": [0.0, 0.8], "net_spin_μB": 0, "structure": "One Sn lies 0.43 Å from a 4-fold site of In, with 3 P at 2.62 Å. A 4-fold site of P is empty, 2.13 Å from the Sn.", "energy_eV": {"HSE06": 331.008}, "of_which_Kumagai_Oba_correction_eV": 0.271, "nearest_atoms": ["Sn 0.61 0.62 -0.62", "P -0.54 2.28 -2.28", "P 2.28 2.27 0.55", "P 2.28 -0.55 -2.27", "In -2.32 1.13 2.32", "In -2.32 -2.32 -1.13", "In 1.14 -2.34 2.34"]}, {"method": "HSE06, with r²SCAN's change to the finer mesh in its energy", "charge": 1, "stable_for_fermi_levels_eV": null, "net_spin_μB": 1, "structure": "One Sn lies 0.35 Å from a 4-fold site of In, with 3 P at 2.61 to 2.62 Å. A 4-fold site of P is empty, 2.21 Å from the Sn. Its largest moments, in μB, are 0.19 on In, 0.18 on In and 0.10 on Sn.", "energy_eV": {"HSE06": 331.962}, "of_which_Kumagai_Oba_correction_eV": 0.051}, {"method": "HSE06, with r²SCAN's change to the finer mesh in its energy", "charge": 0, "stable_for_fermi_levels_eV": [0.8, 1.35], "net_spin_μB": 0, "structure": "One Sn lies 0.32 Å from a 4-fold site of In, with 3 P at 2.62 to 2.65 Å. A 4-fold site of P is empty, 2.26 Å from the Sn. Of the host's other atoms, these have drawn together: In–In from 4.18 to 3.12 Å.", "energy_eV": {"HSE06": 332.616}, "of_which_Kumagai_Oba_correction_eV": 0, "nearest_atoms": ["Sn 0.69 -0.63 0.63", "In -2.19 -0.43 -1.78", "In -2.19 1.78 0.43", "P 2.29 -2.33 -0.55", "P 2.29 0.55 2.33", "P -0.59 -2.27 2.27", "In 0.99 2.31 -2.31"], "next_state_found": {"method": "HSE06, with r²SCAN's change to the finer mesh in its energy", "higher_by_eV": {"HSE06": 0.11}, "net_spin_μB": 0, "structure": "One Sn lies on a 4-fold site of In, with 3 P at 2.62 Å. A 4-fold site of P is empty, 2.30 Å from the Sn."}}, {"method": "HSE06, with r²SCAN's change to the finer mesh in its energy", "charge": -1, "stable_for_fermi_levels_eV": null, "net_spin_μB": 1, "structure": "One Sn lies 0.36 Å from a 4-fold site of In, with 3 P at 2.62 to 2.68 Å. A 4-fold site of P is empty, 2.22 Å from the Sn. Of the host's other atoms, these have drawn together: In–In from 4.18 to 3.08 Å. Its largest moments, in μB, are 0.37 on In.", "energy_eV": {"HSE06": 334.002}, "of_which_Kumagai_Oba_correction_eV": 0.117}, {"method": "HSE06, with r²SCAN's change to the finer mesh in its energy", "charge": -2, "stable_for_fermi_levels_eV": null, "net_spin_μB": 0, "structure": "One Sn lies 0.39 Å from a 4-fold site of In, with 3 P at 2.62 to 2.68 Å. A 4-fold site of P is empty, 2.19 Å from the Sn. Of the host's other atoms, these have drawn together: In–In from 4.18 to 3.07 Å and In–In from 4.18 to 3.02 Å.", "energy_eV": {"HSE06": 335.521}, "of_which_Kumagai_Oba_correction_eV": 0.396}, {"method": "HSE06, with r²SCAN's change to the finer mesh in its energy", "charge": -3, "stable_for_fermi_levels_eV": null, "net_spin_μB": 1, "structure": "One Sn lies 0.59 Å from a 4-fold site of In, with 3 P at 2.71 to 2.77 Å and 3 In at 3.23 to 3.34 Å. A 4-fold site of P is empty, 1.97 Å from the Sn. Of the host's other atoms, these have drawn together: In–In from 4.18 to 3.37 Å and In–In from 4.18 to 3.12 Å. Its largest moments, in μB, are 0.18 on In and 0.17 on In.", "energy_eV": {"HSE06": 337.604}, "of_which_Kumagai_Oba_correction_eV": 0.839}], "search": {"charges_tried": [-4, -3, -2, -1, 0, 1, 2, 3, 4, 5, 6], "r2SCAN_relaxations_in_the_small_cell": 440, "r2SCAN_relaxations_in_the_main_cell": 102, "HSE06_relaxations": 22}, "host_crystal": {"lattice": "relaxed in r²SCAN", "primitive_cell_Å": ["2.9536 -2.9536 0.0000", "-2.9536 0.0000 -2.9536", "2.9536 2.9536 0.0000"], "atoms_Å": ["In 0.0000 0.0000 0.0000", "P 1.4768 -1.4768 -1.4768"], "static_permittivity_in_r2SCAN_xx_yy_zz": [12.7, 12.7, 12.7], "supercells": {"small": {"atoms": 64, "nearest_image_Å": 11.8}, "main": {"atoms": 216, "nearest_image_Å": 17.7, "matrix": [[-3, -6, -3], [-3, 0, 3], [-3, 0, -3]], "k_point": [0.23, -0.23, -0.25]}, "large": {"atoms": 512, "nearest_image_Å": 23.6}}}, "run_times": ["search of many r²SCAN relaxations, four at a time, in the small cell, 16 runs (63 to 64 atoms): 454 to 2,061 s each on 16 vCPUs (AMD EPYC, Intel Xeon).", "r²SCAN relaxation, in the main cell, 104 runs: 4 to 20 s each on one H100.", "HSE06 band edges, in the primitive cell (2 atoms): 10 s on 32 vCPUs (AMD EPYC).", "r²SCAN band edges, in the primitive cell, 2 runs (2 atoms): 5 to 24 s each on 32 vCPUs (AMD EPYC).", "HSE06 relaxation, in the main cell, 23 runs: 12 to 78 s each on one H100.", "r²SCAN single point, in the main cell on 2×2×2 k-points, 28 runs: 8 to 16 s each on one H100.", "r²SCAN single point, in the main cell, 11 runs: 4 to 7 s each on one H100.", "r²SCAN relaxation, in the large cell, 6 runs: 12 to 45 s each on one H100."]}